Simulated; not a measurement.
{"formula": "MnRh5S", "space_group": "P4/mmm", "property": "band gap", "method": {"name": "HSE06, without phonons or spin–orbit coupling", "program": "dft", "known_error": "In our tests HSE06 left no gap in two magnets that are measured to have one of about 1 eV or more."}, "notes": ["The calculation keeps the crystal's symmetry, so it could miss a gap that needs orbitals or charges to order, or atoms to pair.", "The remaining notes are on the crystal's structure and ground state.", "r²SCAN can give a metal moments that are too large, or that the real one lacks, and can choose the wrong order."], "structure": {"cell": {"a": 3.854, "c": 6.579}, "sites": [["Mn", "1a", 0, 0, 0], ["Rh", "1c", 0.5, 0.5, 0], ["Rh", "4i", 0, 0.5, 0.2906], ["S", "1d", 0.5, 0.5, 0.5]], "relaxed_in": "r²SCAN", "starting_structure": "a calculated one from the Alexandria database"}, "values": {"band_gap_eV": 0.0}, "ground_state": {"method": "r²SCAN", "program": "dft", "energy_above_hull_meV_per_atom": 79, "band_gap_eV": 0.0, "magnetic_order": "ferromagnetic"}, "notes_on_the_results": {"notes": ["Neither spin has a gap at the Fermi level in HSE06."]}, "run_times": {"this_property": ["HSE06 single point with band energies, 2 runs (7 atoms, 144 k-points, bands at 5 k-points, spin-polarised): 33 to 49 s each on 16 vCPUs (AMD EPYC).", "PBEsol+U single point, 2 runs (7 atoms, 32 k-points, spin-polarised): 6 to 7 s each on 4 vCPUs (Intel Xeon).", "PBEsol+U search for the lowest filling of the orbitals (7 atoms, 32 k-points, spin-polarised, light settings): 31 s on 4 vCPUs (Intel Xeon).", "Together these used 25 vCPU-minutes."]}}